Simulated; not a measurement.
{"material": "amorphous Hf₄₉Ti₂₉Al₂₂ oxide", "nominal_atomic_percent": {"Al": 7.61, "Hf": 16.96, "O": 65.4, "Ti": 10.03}, "how_its_cells_were_made": "The learned potential PET-MAD-S 1.6 cooled 6 melts of about 100 atoms (starting temperature 4100 to 4500 K) at 90 to 98 K/ps, with its pressure corrected to DFT's, to 45% of their starting temperature, and then to 300 K in a few ps. VASP, in r²SCAN+rVV10 without spin, then relaxed each glass's atoms and volume at 0 K. Springs kept the hot anions from pairing. So fast a quench leaves more disorder than a real glass has, and the composition may really crystallise or unmix.", "cell": "Number 3 of 6. One cell's values scatter about the glass's.", "atoms_in_the_cell": {"Al": 8, "Hf": 17, "O": 66, "Ti": 10}, "structure": {"method": "A learned potential's quench, last relaxed in r²SCAN+rVV10 by our DFT code.", "cubic_cell_side_angstrom": 10.481, "positions_angstrom": {"Al": [[2.04, 9.32, 5.69], [9.83, 0.48, 10.38], [8.08, 4.77, 10.01], [2.95, 5.31, 9.07], [7.73, 9.83, 4.41], [5.82, 4.69, 3.3], [1.37, 2.58, 9.1], [9.75, 9.2, 2.63]], "Hf": [[0.13, 0.42, 7.41], [7.27, 10.05, 7.8], [6.7, 7.43, 5.66], [4.8, 0.11, 4.94], [0.39, 1.32, 3.81], [5.39, 9.39, 0.33], [4.12, 7.83, 7.63], [2.97, 3.7, 1.41], [3.21, 3.0, 4.59], [5.58, 6.08, 10.46], [5.28, 4.31, 6.97], [0.0, 4.57, 4.92], [0.39, 6.16, 2.23], [3.94, 0.82, 7.89], [2.16, 8.51, 10.1], [7.53, 2.76, 4.99], [8.81, 8.07, 10.01]], "O": [[1.92, 7.43, 1.28], [0.34, 7.78, 9.62], [6.01, 9.04, 4.59], [3.22, 9.72, 1.22], [6.34, 7.78, 1.27], [0.25, 5.73, 6.67], [7.06, 9.2, 9.68], [0.9, 9.03, 7.23], [6.44, 4.14, 9.76], [9.36, 2.72, 3.77], [8.58, 6.68, 5.55], [9.17, 6.98, 1.31], [0.56, 8.03, 3.29], [10.18, 1.88, 9.04], [1.19, 2.91, 4.97], [6.85, 2.96, 6.95], [4.39, 7.72, 10.06], [4.53, 5.73, 8.33], [1.1, 10.34, 10.3], [6.85, 0.95, 4.39], [5.73, 0.44, 6.88], [3.47, 7.28, 3.41], [2.99, 9.74, 4.13], [5.12, 0.6, 9.65], [4.69, 6.82, 5.89], [2.34, 6.94, 8.59], [8.92, 3.94, 6.08], [6.28, 5.34, 1.69], [6.03, 8.33, 7.52], [4.65, 2.79, 8.43], [0.91, 0.23, 5.46], [1.9, 1.33, 7.93], [9.27, 0.04, 3.74], [3.63, 9.63, 6.47], [1.76, 4.18, 8.71], [6.99, 3.24, 3.03], [5.8, 3.93, 4.99], [7.53, 6.42, 9.84], [3.77, 1.73, 5.98], [8.99, 1.37, 6.61], [3.38, 9.5, 8.81], [8.95, 4.23, 0.9], [1.28, 4.63, 1.4], [2.12, 2.09, 2.71], [8.02, 9.27, 6.1], [6.81, 5.67, 7.02], [2.2, 7.5, 5.94], [9.28, 9.56, 0.92], [4.86, 2.51, 1.03], [3.74, 5.06, 0.16], [6.54, 6.26, 3.92], [2.3, 2.2, 0.1], [7.36, 1.88, 0.96], [5.84, 10.38, 1.99], [3.45, 4.56, 5.87], [4.02, 4.31, 3.09], [8.17, 8.4, 3.29], [0.98, 10.24, 2.48], [9.17, 7.27, 8.03], [4.52, 1.66, 3.58], [1.57, 5.51, 4.02], [10.09, 1.64, 1.32], [8.93, 4.33, 8.57], [9.49, 5.36, 3.4], [9.3, 10.0, 8.8], [7.43, 1.55, 8.92]], "Ti": [[8.67, 5.72, 7.01], [2.01, 0.7, 1.24], [7.49, 6.91, 2.4], [0.56, 7.26, 7.7], [2.34, 8.57, 2.78], [8.45, 2.66, 7.87], [5.91, 1.65, 2.32], [8.7, 2.78, 1.85], [5.86, 2.35, 9.86], [3.1, 6.29, 4.89]]}}, "density": {"method": "The volume that VASP's r²SCAN+rVV10 gave after the learned potential's quench.", "known_error": "It was 4% from the measured density (root mean square) in 45 oxide glasses and dense films.", "g_per_cm3": 6.9}, "thermal_conductivity": {"method": "Calculated by the harmonic theory of Allen and Feldman, in r²SCAN+rVV10 without spin, by our plane-wave PAW DFT code. That relaxed the cell's atoms again at its volume, to 0.003 eV/Å, and found its force constants by perturbation theory, at 500 eV and Γ. They were interpolated to 4×4×4 wavevectors, with the long-ranged forces of the Born charges. A mode's diffusivity sums its couplings to the others by the heat flux, and we gave that sum's delta function a Gaussian's standard deviation of 1.3 meV, which is four spacings of the lower half of the modes. The modes have Bose–Einstein statistics, and the structure is frozen at every temperature. Anharmonicity, the long free paths of sound waves, any electrons' heat and a film's interfaces are left out.", "known_error": "It usually reads low, and it failed its check on films. For about 55 bulk oxide glasses at room temperature, it gave a median 0.8 of the measured value, and 0.65 to 1.1 for eight in ten. About a quarter of those were measured as diffusivities, which we multiplied by our own heat capacities. For 19 oxide and nitride films the median was 0.8 too, but that range was 0.5 to 1.6, and it predicted the changes between one laboratory's films no better than assuming none. In–Zn and In–Ga–Zn oxides read 0.45 to 0.75, and no oxide of Hf or Zr could be checked. Other temperatures are nearly unchecked, and the cold values can be much lower still, as Si₃N₄'s was at 100 K.", "at_300_k_w_per_m_k": 0.889, "along_x_y_and_z_at_300_k_w_per_m_k": [0.864, 0.935, 0.867], "by_temperature_w_per_m_k": {"100 K": 0.383, "150 K": 0.562, "200 K": 0.704, "250 K": 0.81, "300 K": 0.889, "400 K": 0.99, "500 K": 1.05, "600 K": 1.08}}, "dielectric_response": {"method": "Perturbation theory in r²SCAN+rVV10 by our DFT code, on a shifted 2×2×2 mesh, with the ions' part from the harmonic modes at Γ. One soft mode can dominate that part in a cell.", "known_error": "These weren't themselves checked against measurements. In 356 oxide cells both constants were a median 2% above those of a method in VASP, whose static constant erred by about 25% against measured oxides. That one was 1.6 to 1.8 times too high for five of nine films with much La or Zr, and only 0.4 to 0.6 of the four highest measured constants, those of Nb₂O₅, SrTa₂O₆, LaLuO₃ and a bismuth borate.", "electronic_dielectric_constant": 4.44, "static_dielectric_constant": 21.1, "mean_born_charges_e": {"Al": 3.04, "Hf": 5.1, "O": -2.4, "Ti": 4.75}}, "run_times": ["r²SCAN+rVV10 relaxation, perturbation theory with a field and Allen–Feldman sums in our DFT code (101 atoms): 701 s on 16 vCPUs (AMD EPYC)."]}